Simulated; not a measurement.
{"what": "The least recoil energy that knocks F off a surface, as in sputtering and in the ion step of plasma atomic layer etching", "surface": "bare Al(111), then modified (added F: 12 in the cell, or 14.5 per nm²)", "kick": "It's given to the F atom, along the outward normal.", "series": "Other records change the material, its ending, the modifier, its coverage, the kicked atoms or the angle.", "method": "Born–Oppenheimer molecular dynamics in plane-wave PAW DFT, with r²SCAN in VASP, a cutoff of 400 eV and no dipole correction. It has a shifted 2×2 mesh, Gaussian smearing of 0.2 eV, whose free energy it follows, and the PAW files Al and F.", "search": "The kicked atoms are given one common velocity, and the rest start still, at 0 K. Velocity Verlet moves them on VASP's forces, with no thermostat and a time step that keeps each move under about 0.1 Å. As bonds stretch, the electrons are solved again from spin-polarised starts, and a lower state is taken. A trial near the threshold then goes back to about where that state became the lower. The energy that it still gains is added to the outward motion of the kicked atoms and their ligands. A trial ends once the leading atom has turned back, or has come clear, with whatever it carries, by 2.5 Å more than the covalent radii's sum and at least 4 Å, or by 0.8 Å less once it's over the whole slab and pulled by under 0.2 eV/Å. One that does neither in 1.6 ps or 700 steps, or that nears the slab's next image, counts as not leaving. One that is clear counts as leaving if it has energy to spare. That is its kinetic energy along the normal, less the binding that remains and the numerical drift of the total energy, of which a hot molecule, or one with atoms that weren't kicked, is charged only its rise's share. The binding comes from the slab and the fragment calculated apart, each neutral and as it stands. Kicks are tried until one that takes it off and one that doesn't lie within 6%. That assumes that a stronger kick never does less, which can fail where the atom runs into others or can take them with it. Where that seemed likely, a weaker kick was tried too.", "limits": "This is one site and one direction, and counts only the first flight. What leaves is taken to be neutral, and the electrons stay in their lowest state that was found. Their total spin is free to change, which a real flight may be too quick for, and would then cost more. There are no vibrations, which would spread the threshold, and no spin–orbit coupling, which would lower it for a heavy open-shell atom. It isn't the ion energy at which sputtering begins, since an ion passes on only part of its energy, and that has to be turned outwards.", "check_against_measurements": "Three thresholds in r²SCAN were checked against electron-beam damage. A threshold's largest part is the energy to free an atom, which was checked by 24 elements' cohesive energies, without zero-point or spin–orbit terms. In r²SCAN those are a mean of 0.36 eV (6%) off, and the differences between elements 0.51 eV (25%), of which 94% have the right sign. The three thresholds meet the marks that were set beforehand, but those differences miss theirs, of 20%, so a comparison between elemental solids is rough. Its bonds to other elements weren't checked.", "slab": "Al₆₀F₁₂, over 83 Å². The slab was cut from the bulk crystal, with 5 atomic layers. The lowest 2 are held at the bulk's places. The modified layer is the lowest, in r²SCAN+rVV10 in our DFT code, of those that learned potentials proposed after 18,202 trial structures. A plasma leaves a layer that is less ordered, and often thicker. Its lattice is r²SCAN+rVV10's, from our DFT code. Its free atoms were relaxed in r²SCAN in VASP, to a largest force of 0.03 eV/Å.", "threshold_in_r²SCAN": {"eV": 8.52, "between_eV": [8.39, 8.851], "found": "where the spare energy vanishes, by interpolation", "the_F_leaves_just_above_it_as": "F", "ratio_to_the_frozen_removal_energy": 1.21}, "the_kicked_atoms": {"about": "In r²SCAN, before the kick. Bonds are judged by distance, up to 1.25 times the covalent radii's sum, but none is counted between a compound's cations, and only one for an H on a non-metal. Bader's charges scatter by about 0.1 e between like atoms.", "kicked_mass_Da": 19.0, "depth_of_the_F_under_the_highest_atom_Å": 0.0, "bonds_to_the_rest_Å": {"F–Al": [1.64]}, "Bader_charges_e": {"the_kicked_F": -0.83, "mean_of_the_atoms_that_hold_it": {"Al": 2.53}}}, "frozen_removal_energy": {"about": "The energy to take the kicked atoms far away with every atom frozen, theirs and the slab's, as single points on the r²SCAN structure. The slab and the free atoms are each neutral, and each the lowest that a few starting spins led to. The other methods start from r²SCAN's electronic states, and only rVV10 has long-range dispersion. Nothing relaxes, so it's more than a desorption energy.", "eV": {"r²SCAN": 7.05, "r²SCAN+rVV10": 7.07, "PBEsol": 7.25, "RPBE": 6.75}, "the_methods": "agree that it costs energy", "spread_eV": 0.5, "spread_%_of_r²SCAN's": 7.2, "moments_in_r²SCAN_μB": {"free F": 1, "the slab that is left": 0.87}, "note": "The slab that is left has 0.9 μB in PBEsol and 0.9 μB in RPBE."}, "trials_in_r²SCAN": [{"kick_eV": 8.39, "outcome": "F comes clear, but would fall back", "after_fs": 72, "steps_calculated": 50, "highest_rise_Å": 3.22, "binding_that_remains_eV": 1.01, "spare_eV": -0.31, "drift_of_the_total_energy_%_of_the_kick": -3.0}, {"kick_eV": 8.851, "outcome": "F leaves", "after_fs": 57, "steps_calculated": 47, "highest_rise_Å": 3.24, "kinetic_energy_along_the_normal_eV": 1.61, "binding_that_remains_eV": 0.75, "spare_eV": 0.77, "gained_by_changes_of_spin_state_eV": 0.01, "drift_of_the_total_energy_%_of_the_kick": 1.1}, {"kick_eV": 10.16, "outcome": "F leaves", "after_fs": 45, "steps_calculated": 44, "highest_rise_Å": 3.19, "kinetic_energy_along_the_normal_eV": 3.17, "binding_that_remains_eV": 0.75, "spare_eV": 2.33, "gained_by_changes_of_spin_state_eV": 0.02, "drift_of_the_total_energy_%_of_the_kick": 0.8}], "the_slowest_flight_that_left": {"about": "In r²SCAN, after the kick of 8.851 eV. The rise, the kinetic energy and the pull are along the normal, for the centre of mass of the kicked atoms with any ligands that hung on them, less any that have broken away. Their moment is that within the PAW spheres, which hold only part of it.", "columns": ["fs", "rise_Å", "kinetic_energy_eV", "the_cell's_potential_energy_eV", "pull_back_eV_per_Å", "moment_μB"], "rows": [[5.89, 0.54, 7.11, 1.7, 4.45, 0.0], [12.73, 1.07, 4.9, 3.66, 3.71, 0.0], [19.51, 1.5, 3.47, 4.92, 2.85, 0.0], [29.21, 2.03, 2.41, 5.95, 1.42, 0.4], [40.44, 2.55, 1.89, 6.51, 0.67, 0.48], [52.71, 3.06, 1.66, 6.67, 0.3, 0.52]], "hardest_pull_eV_per_Å": 4.45, "at_a_rise_of_Å": 0.54, "as_F_comes_clear": {"angle_from_the_normal_deg": 16, "kinetic_energy_of_its_sideways_motion_eV": 0.14, "kinetic_energy_of_the_slab_eV": 0.51, "largest_move_of_an_atom_of_the_slab_Å": 0.46}}, "least_energy_of_a_particle_that_could_give_the_kick": {"about": "By the kinematics of one elastic head-on collision, from the r²SCAN threshold. They hold only for one direct hit from behind the atom, as by an electron that has crossed a thin foil, and aren't thresholds for a plasma's ions.", "an_ion_eV": {"He": 14.8, "Ne": 8.53, "Ar": 9.75, "Kr": 14.1, "Xe": 19.3}, "an_electron_keV": 69.1}, "tests_of_the_method": {"The frozen removal energy in r²SCAN on a shifted 4×4 mesh": {"eV": 7.04, "difference_eV": 0.0, "difference_%": -0.1}}, "structure": {"about": "In Å, with atoms counted from 0.", "cell": [[9.77, 0.0, 0.0], [-4.885, 8.461, 0.0], [0.0, 0.0, 27.7]], "symbols": ["Al", "Al", "Al", "Al", "Al", "Al", "Al", "Al", "Al", "Al", "Al", "Al", "Al", "Al", "Al", "Al", "Al", "Al", "Al", "Al", "Al", "Al", "Al", "Al", "Al", "Al", "Al", "Al", "Al", "Al", "Al", "Al", "Al", "Al", "Al", "Al", "Al", "Al", "Al", "Al", "Al", "Al", "Al", "Al", "Al", "Al", "Al", "Al", "Al", "Al", "Al", "Al", "Al", "Al", "Al", "Al", "Al", "Al", "Al", "Al", "F", "F", "F", "F", "F", "F", "F", "F", "F", "F", "F", "F"], "positions": [[-1.628, 2.82, 2.0], [-1.628, 5.64, 2.0], [-4.071, 7.051, 2.0], [0.814, 1.41, 2.0], [0.814, 4.23, 2.0], [3.256, 0.0, 2.0], [3.256, 2.82, 2.0], [3.256, 5.64, 2.0], [0.814, 7.051, 2.0], [5.699, 1.41, 2.0], [5.699, 4.23, 2.0], [8.141, 0.0, 2.0], [-0.814, 1.41, 4.303], [-0.814, 4.23, 4.303], [-3.256, 5.64, 4.303], [1.628, 0.0, 4.303], [1.628, 2.82, 4.303], [-0.814, 7.051, 4.303], [4.071, 1.41, 4.303], [4.071, 4.23, 4.303], [1.628, 5.64, 4.303], [6.513, 0.0, 4.303], [6.513, 2.82, 4.303], [4.071, 7.051, 4.303], [-0.008, -0.01, 6.666], [-0.017, 2.776, 6.673], [-2.455, 4.202, 6.681], [-2.447, 7.017, 6.623], [2.419, 1.39, 6.671], [-0.014, 5.618, 6.65], [4.885, 0.0, 6.68], [4.888, 2.814, 6.681], [2.43, 4.201, 6.623], [2.444, 7.043, 6.668], [7.306, 1.39, 6.656], [4.886, 5.615, 6.685], [-4.05, 7.041, 8.999], [0.765, 1.402, 9.217], [-1.664, 2.81, 9.034], [-1.7, 5.61, 9.012], [3.204, -0.007, 8.985], [0.842, 4.169, 8.958], [0.783, 6.995, 8.975], [5.687, 1.421, 9.1], [3.28, 2.834, 9.0], [3.279, 5.635, 8.957], [8.111, 0.021, 9.015], [5.703, 4.221, 9.234], [-4.62, 2.865, 14.295], [1.676, -0.122, 11.506], [-0.705, 4.312, 11.15], [1.656, 5.651, 11.299], [-0.766, 7.008, 11.289], [1.774, 2.838, 11.389], [4.037, 4.347, 11.418], [6.533, -0.042, 11.255], [4.065, 1.3, 11.39], [5.588, 9.897, 14.347], [4.08, 7.072, 11.193], [7.818, 2.195, 13.747], [6.252, 9.588, 15.811], [4.445, 1.63, 13.247], [6.689, 3.63, 13.775], [-5.374, 4.107, 13.203], [8.943, 0.749, 13.708], [8.667, 3.172, 12.473], [-5.38, 3.181, 15.711], [6.968, 1.324, 12.41], [1.516, 0.161, 13.342], [6.49, 1.65, 14.834], [11.167, 2.645, 13.267], [4.247, 11.131, 14.871]], "held_atoms": [0, 1, 2, 3, 4, 5, 6, 7, 8, 9, 10, 11, 12, 13, 14, 15, 16, 17, 18, 19, 20, 21, 22, 23], "kicked_atoms": [60], "direction_of_the_kick": [0, 0, 1], "moves_of_over_0.2_Å_by_the_end_of_the_trial_at_8.851_eV": {"Al 57": [0.05, -0.01, 0.4], "F 60": [-0.5, 0.18, 3.24], "F 68": [0.09, 0.01, 0.45], "F 70": [0.0, -0.1, 0.24], "F 71": [0.02, 0.04, 0.21]}}, "run_times": ["r²SCAN relaxation in VASP (72 atoms): 813 s on 32 vCPUs (Intel Xeon).", "single point in VASP (r²SCAN), 7 runs (71 to 72 atoms): 153 to 1,715 s each on 32 vCPUs (AMD EPYC, Intel Xeon).", "single points of a free atom or molecule in VASP, in several spin states (r²SCAN) (1 atoms): 45 s on 16 vCPUs (AMD EPYC).", "a leg of a r²SCAN trajectory in VASP, 7 runs (72 atoms): 1,776 to 11,068 s each on 32 vCPUs (AMD EPYC, Intel Xeon).", "single points in VASP (r²SCAN, r²SCAN+rVV10, PBEsol, RPBE), 2 runs (71 to 72 atoms): 227 to 492 s each on 32 vCPUs (AMD EPYC, Intel Xeon).", "single points of a free atom or molecule in VASP, in several spin states (r²SCAN, r²SCAN+rVV10, PBEsol, RPBE) (1 atoms): 59 s on 16 vCPUs (AMD EPYC).", "r²SCAN single point in VASP, with Bader's charges by critic2 (72 atoms): 204 s on 32 vCPUs (Intel Xeon)."]}